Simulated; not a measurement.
{"formula": "AsTeS2", "space_group": "P1", "property": "point defect", "of": {"defect": "S vacancy", "site": ["S", "1a", 0.7599, 0.0536, 0.1997]}, "method": {"name": "r²SCAN+rVV10 supercell at one k-point, searched from several starting structures in PBEsol, corrected for its size, and set against HSE06's band edges", "program": "VASP 6.6.1, with our DFT code for the band edges and the permittivity, and pydefect 0.10.1 for the correction", "known_error": "Seven anion vacancies' levels were 0.6 eV from measured ones on average; formation energies were 0.5 eV off for Schottky and Frenkel pairs, nearly all in halides, and a like calculation of neutral oxygen vacancies was 0.8 eV off."}, "notes": ["The remaining notes are on the crystal's structure and ground state.", "Without spin–orbit coupling, a narrow gap in r²SCAN+rVV10 of a compound of Sb, Te, Hg or Tl can be too wide as well as too narrow."], "caution": "Some of these results are doubtful; see the notes after them.", "values": {"stable_charges": null, "transition_levels": null, "formation_energy_with_fermi_level_at_valence_band_top_eV": null, "formation_energy_with_fermi_level_in_mid_gap_eV": null}, "structure": {"cell": {"a": 4.69, "b": 5.939, "c": 8.719, "alpha": 89.66, "beta": 103.19, "gamma": 80.17}, "sites": [["As", "1a", 0, 0, 0], ["As", "1a", 0.5466, 0.5729, 0.9032], ["Te", "1a", 0.1505, 0.0388, 0.4336], ["Te", "1a", 0.3268, 0.5675, 0.4662], ["S", "1a", 0.1591, 0.5255, 0.7042], ["S", "1a", 0.2487, 0.6364, 0.0786], ["S", "1a", 0.58, 0.9339, 0.8266], ["S", "1a", 0.7599, 0.0536, 0.1997]], "relaxed_in": "r²SCAN+rVV10", "starting_structure": "a calculated one from the Alexandria database"}, "ground_state": {"method": "r²SCAN+rVV10", "program": "our DFT code", "energy_above_hull_meV_per_atom": 63, "magnetic_order": "none"}, "notes_on_the_results": {"notes": ["Charges from +2 to −2 were calculated, in a supercell of 48 atoms whose images lie 11.9 Å apart. There, at one mean-value k-point, away from Γ, VASP relaxed 16 defect structures with PBEsol, and then, with r²SCAN+rVV10, the best at each charge that the defect held. A relaxation stops, often at its first step in the second functional, once it is predicted to gain under 4 meV more in the first or 8 meV in the second, and that gain is counted. One that runs out of steps may have up to 50 meV left. The size correction (after Kumagai and Oba) uses a static permittivity of 7.4 to 11.5 by axis. Of two sites it is on the one that is lowest at a charge of 0, by 0.25 eV in PBEsol. Its other charges were started only there, and on another site its levels may differ. Of the four sites that S has, only three were calculated.", "The band edges are HSE06's, by our DFT code, 1.5 eV apart. Aligned by the mean electrostatic potential, HSE06's valence-band top lies 0.25 eV below r²SCAN+rVV10's, and its conduction-band bottom 0.22 eV above r²SCAN+rVV10's, whose gap is 1.03 eV with the supercell's settings. These values leave out spin–orbit coupling, which hardly changes the ground state's gap. Unless it is said below, a deep level stays put while those edges move, so its depth changes by that edge's shift.", "The defect's levels aren't settled, since at a charge of +2 the whole cell rearranged. Started from the same rearrangement, the perfect supercell gains nothing that matters in PBEsol, so the rearrangement is the defect's own, and reaches too far for this cell.", "The study goes on without counting those runs of the defect, so none of the numbers below is settled. That leaves no calculated state at a charge of +2, though one there may be stable. It may lie far lower, so any formation energy below may be far too high, and any charge beyond those that were calculated is a guess. The states that are counted give no level in the gap.", "At a charge of 0, its nearest As (at first 2.28 Å away) moves about 0.1 Å inwards, and its nearest Te (at first 2.40 Å away) moves about 0.7 Å inwards, and one As and one Te have formed a bond of 2.66 Å.", "Formation energy, not settled: 0.43 eV with the Fermi level in mid-gap (0.43 eV at the valence-band top and 0.43 eV at the conduction-band bottom), under the conditions of growth that favour the defect most, with a chemical potential, counted from the element at 0 K, of 0.00 eV for S, in equilibrium with elemental S. These energies put the crystal 63 meV per atom above its competing phases of other formulas, so it is taken as level with them, which narrows the chemical potentials' range or fixes them.", "At a charge of +2 and −2 at least one starting structure didn't settle, or rearranged the whole cell, and is left out. It didn't settle on every site, so a lower one may have been missed.", "These further numbers aren't settled. A state at a charge of +2 isn't counted, since the whole cell rearranged. If it is counted, then by r²SCAN+rVV10's own states, at +2, +1, 0, −1 and −2, the uncounted state at a charge of +2 misses being stable by 0.54 eV. A carrier in a wide orbital is counted from its band edge there, and moves with it from r²SCAN to HSE06. The energy of so spread a hole depends on the cell. At its one k-point, the perfect crystal's highest filled level lies 0.18 eV below the valence-band top.", "The remaining notes are on the crystal's structure and ground state.", "The crystal's relaxation moved far from the starting structure.", "Started from a learned potential's guess instead, DFT relaxes the crystal into another form, with space group P1 and 29.14 Å³ per atom, which is 13 meV per atom lower, and which the energy above the hull doesn't count."]}, "run_times": {"this_property": ["Our DFT code, r²SCAN single point, 2 runs (8 atoms): 9 s (48 k-points) and 33 s (192 k-points) on 4 vCPUs.", "Our DFT code, r²SCAN single point with band energies, 3 runs (8 atoms, 48 k-points): from 29 s (bands at 66 k-points) to 62 s (bands at 173 k-points) on 4 vCPUs, summing to 2.3 min.", "Our DFT code, HSE06 single point with band energies (8 atoms, 72 k-points, bands at 4 k-points): 4.7 min on 16 vCPUs (AMD EPYC).", "Our DFT code, r²SCAN single point with band energies (8 atoms, 90 k-points, bands at 4 k-points): 15 s on 4 vCPUs (Intel Xeon 6975P-C).", "Our DFT code, r²SCAN DFPT Γ-point phonons, permittivity and Born charges with their ground state (8 atoms, 108 k-points, 320-point k-mesh for the density and further k-points of its own for the field's response): 10 s on one H100 GPU.", "pydefect, finite-size charge corrections, 15 runs: 1 to 3 s each on 4 vCPUs, summing to 34 s.", "Its runs, timed or not, include those on the perfect crystal, and any on an element, but not those behind its hull of competing phases."]}}